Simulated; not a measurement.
{"formula": "MgHgS2", "space_group": "R3m", "property": "electronic permittivity and Born charges", "method": {"name": "HSE06 perturbation theory, with the ions held, on the structure from r²SCAN", "program": "dft", "known_error": "In our tests of HSE06 on 19 crystals without moments, the electronic permittivity was typically 2% from the measured one, and at worst 35% too low."}, "notes": ["The indices and the reflectance, at normal incidence, hold well below the gap and above the vibrations, and the polarisability is by Clausius and Mossotti's relation. A single permittivity is a mean over directions, and the single index and the reflectance follow from the mean electronic permittivity. The principal indices are listed lowest first, and the birefringence is their spread.", "Tensors have x along a and y in the plane of a and b, and a Born tensor is that of the atom at its site's listed position, with a row for each direction of the field. An element's sites are numbered in the structure's order.", "The structure's stability wasn't tested in HSE06.", "The values leave out spin–orbit coupling."], "caution": "Some of these results are doubtful; see the notes after them.", "values": {"electronic_permittivity": 5.37, "refractive_index": 2.32, "principal_refractive_indices": [2.27, 2.341, 2.341], "birefringence": 0.071, "reflectance_below_the_gap": 0.158, "electronic_polarisability_Å3_per_formula_unit": 13.8, "electronic_permittivity_tensor": [[5.48, 0, 0], [0, 5.48, 0], [0, 0, 5.15]], "born_charges_e": [{"site": "Mg", "mean": 2.0, "tensor": [[1.88, 0, 0], [0, 1.88, 0], [0, 0, 2.24]]}, {"site": "Hg", "mean": 2.51, "tensor": [[2.67, 0, 0], [0, 2.67, 0], [0, 0, 2.19]]}, {"site": "S1", "mean": -2.03, "tensor": [[-1.93, 0, 0], [0, -1.93, 0], [0, 0, -2.23]]}, {"site": "S2", "mean": -2.48, "tensor": [[-2.61, 0, 0], [0, -2.61, 0], [0, 0, -2.2]]}]}, "structure": {"cell": {"a": 4.107, "c": 19.958}, "sites": [["Mg", "3a", 0, 0, 0], ["Hg", "3a", 0, 0, 0.4967], ["S", "3a", 0, 0, 0.3685], ["S", "3a", 0, 0, 0.8772]], "relaxed_in": "r²SCAN", "starting_structure": "a calculated one from the Alexandria database"}, "ground_state": {"method": "r²SCAN", "program": "dft", "energy_above_hull_meV_per_atom": 40, "magnetic_order": "none"}, "notes_on_the_results": {"notes": ["Where the gap without exact exchange is narrow or closed, as it is here, HSE06's electronic permittivity can be far off.", "The remaining notes are on the crystal's structure and ground state.", "Another structure of this formula, one from Alexandria in space group Pna2_1, lies 5 meV per atom below the crystal.", "Without spin–orbit coupling, a narrow gap in r²SCAN of a compound of Sb, Te, Hg or Tl can be too wide as well as too narrow."]}, "run_times": {"this_property": ["HSE06 single point (4 atoms, 108 k-points): 10 s on 16 vCPUs (AMD EPYC).", "HSE06 DFPT permittivity and Born charges with their ground state (4 atoms, 108 k-points, 864-point k-mesh for the field's response in a reduced basis, 2,048-point k-mesh for the sum of the electric susceptibility, 3×3×3 k-mesh for the exact exchange in that response): 4.5 min on 32 vCPUs (AMD EPYC).", "Together these used 2.5 vCPU-hours."]}}